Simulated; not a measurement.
{"formula": "NiThF6", "space_group": "Fm-3m", "property": "band gap", "method": {"name": "HSE06, without phonons or spin–orbit coupling, but for the values that name the coupling", "program": "dft", "known_error": "In our tests on 44 magnetic insulators of 3d metals, HSE06 missed the measured gap, mostly an edge of absorption, by 0.7 eV on average, and was usually too wide."}, "notes": ["Whether the gap is direct is judged in the zone of the magnetic cell, which is twice as large as the crystal's primitive cell and folds its bands.", "Excitations within a partly filled d shell can absorb light far below this gap.", "That is with the moments along c, and is only an estimate, since a magnet's band edges may be other states in the two methods.", "The remaining notes are on the crystal's structure and ground state.", "r²SCAN+U can choose the wrong magnetic order, or give one to a crystal that really has none."], "values": {"band_gap_eV": 6.66, "gap_type": "direct", "least_direct_gap_eV": 6.66, "band_gap_with_spin_orbit_eV": 6.62, "sizes_of_the_largest_moments_within_atomic_spheres_μB": {"Ni": 1.77}}, "structure": {"cell": {"a": 8.466}, "sites": [["Ni", "4a", 0, 0, 0], ["Th", "4b", 0.5, 0.5, 0.5], ["F", "24e", 0.2362, 0, 0]], "relaxed_in": "r²SCAN+U (U = 2.4 eV on Ni)", "starting_structure": "a calculated one from the Alexandria database"}, "ground_state": {"method": "r²SCAN+U", "program": "dft", "energy_above_hull_meV_per_atom": 101, "band_gap_eV": 5.57, "band_gap_with_spin_orbit_eV": 5.53, "magnetic_order": "antiferromagnetic"}, "notes_on_the_results": {"notes": ["The gap with spin–orbit coupling is HSE06's, less the 0.04 eV that the coupling takes from the gap in r²SCAN+U on this structure."]}, "run_times": {"this_property": ["HSE06 single point with band energies, 2 runs (16 atoms, 25 k-points, spin-polarised): 27 s (bands at 1 k-point) and 38 s (bands at 3 k-points) on 16 vCPUs (Intel Xeon)."]}}